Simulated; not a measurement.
{"material": "amorphous Ta₀.₉Sr₀.₁O₂.₃₅ on 4H-SiC", "family": "amorphous insulators on GaN and silicon carbide", "design": {"channel": "4H-SiC", "host": "Ta", "guest": "Sr", "share": 0.1, "nitrogen": 0}, "what": "one periodic stack of amorphous Ta₀.₉Sr₀.₁O₂.₃₅ and 4H-SiC(0001), with two interfaces", "formula": "Sr3Ta26C120H24O80Si120", "method": "Quenched from the melt with the learned potential PET-MAD, and partly relaxed in r²SCAN with the channel's inner planes held. The barriers use this stack's line-up, HSE06 edges for the channel, and dielectric-dependent PBE0 edges for the vibrating glass. The channel is two mirrored halves, whose backs are capped with hydrogen and face each other across a gap.", "check_against_measurements": {"summary": "Barriers for holes were compared with 18 photoemission values from three groups, mostly of simple oxides on GaN. A change of insulator within one group's values was 0.63 eV off, against 1.03 eV for predicting no change, but among the metal oxides alone it was hardly better than predicting no change. Barriers for electrons failed the same check (1.6 eV off, no better than no change), and oxynitrides, the interface's own dipole and the other properties are unchecked.", "properties": {"barrier for holes": {"bar": "missed, with an error in a change of 0.63 eV, where 0.5 was allowed and predicting no change gives 1.03", "least_change_taken_as_resolved": "0.65 eV"}}, "failed": {"barrier for electrons": "an error in a change of 1.63 eV, against a bar of 0.50 and 1.60 for predicting no change"}}, "known_limit": "Against 12 measured cases on GaN and SiC, ten of this method's conduction edges were within about 0.8 eV, as often high as low. MgO's was about 3 eV too low, and that of an oxide of Al and Ti 1.5 eV too high. So a change in the barrier for electrons between insulators was no better than predicting none.", "caveats": ["By our own rule, a cell is partly crystallised if its cations' strongest Bragg peak is over half a perfect crystal's. Glassy ones have 0.15 to 0.4 of it, and some lie between.", "The hybrid's gaps of these glasses can miss those of real films by about 2 eV either way. Silica's is 9.9 eV against a measured 8.9 (Afanas'ev and Stesmans, 2000), and MgO's barriers on GaN are 2.3 eV for holes and 0.1 for electrons, against a measured 1.2 and 2.8 (Supardan and colleagues, 2019)."], "quench_ps": 13.8, "partly_crystallised": false, "strongest_bragg_peak_of_the_cations": 0.249, "barriers_ev": {"electrons": 0.408, "holes": 2.19}, "r2scan_gap_at_one_k_point_ev": 2.645, "largest_force_left_ev_angstrom": 0.07, "structure_from_learned_potential": {"lattice_angstrom": [[9.228, 5.328, 0.0], [-9.228, 5.328, 0.0], [0.0, 0.0, 46.101]], "sites_fractional": [["Si", 0.9951, 0.4958, 0.5938], ["Si", 0.1718, 0.8305, 0.5962], ["Si", 0.0019, 0.0042, 0.5948], ["Si", 0.164, 0.3358, 0.592], ["Si", 0.3349, 0.6643, 0.5923], ["Si", 0.3287, 0.1648, 0.5943], ["Si", 0.4939, 0.4993, 0.5956], ["Si", 0.6709, 0.8356, 0.5961], ["Si", 0.4995, 0.9984, 0.5952], ["Si", 0.6659, 0.3351, 0.5948], ["Si", 0.8348, 0.6726, 0.5959], ["Si", 0.8267, 0.1616, 0.593], ["C", 0.1654, 0.6633, 0.581], ["C", 0.3334, 0.9993, 0.5817], ["C", 0.1657, 0.1682, 0.5803], ["C", 0.333, 0.4993, 0.579], ["C", 0.503, 0.8342, 0.5812], ["C", 0.4975, 0.3334, 0.5823], ["C", 0.6647, 0.6661, 0.5824], ["C", 0.8338, 0.9984, 0.5803], ["C", 0.6622, 0.1668, 0.5806], ["C", 0.8315, 0.5034, 0.5813], ["C", 0.0047, 0.8358, 0.5824], ["C", 0.9944, 0.3299, 0.58], ["Si", 0.166, 0.6662, 0.5399], ["Si", 0.3333, 0.9997, 0.5403], ["Si", 0.1662, 0.1665, 0.5396], ["Si", 0.3338, 0.5001, 0.539], ["Si", 0.5013, 0.8339, 0.54], ["Si", 0.4996, 0.3335, 0.5404], ["Si", 0.6662, 0.6666, 0.5406], ["Si", 0.8333, 0.9993, 0.5397], ["Si", 0.6654, 0.1666, 0.5398], ["Si", 0.8328, 0.501, 0.5402], ["Si", 0.0011, 0.8336, 0.5406], ["Si", 0.9987, 0.3326, 0.5394], ["C", 0.1667, 0.5, 0.5263], ["C", 0.3333, 0.8333, 0.5263], ["C", 0.1667, 1.0, 0.5263], ["C", 0.3333, 0.3333, 0.5263], ["C", 0.5, 0.6667, 0.5263], ["C", 0.5, 0.1667, 0.5263], ["C", 0.6667, 0.5, 0.5263], ["C", 0.8333, 0.8333, 0.5263], ["C", 0.6667, 1.0, 0.5263], ["C", 0.8333, 0.3333, 0.5263], ["C", 0.0, 0.6667, 0.5263], ["C", 0.0, 0.1667, 0.5263], ["Si", 0.1667, 0.5, 0.4852], ["Si", 0.3333, 0.8333, 0.4852], ["Si", 0.1667, 1.0, 0.4852], ["Si", 0.3333, 0.3333, 0.4852], ["Si", 0.5, 0.6667, 0.4852], ["Si", 0.5, 0.1667, 0.4852], ["Si", 0.6667, 0.5, 0.4852], ["Si", 0.8333, 0.8333, 0.4852], ["Si", 0.6667, 1.0, 0.4852], ["Si", 0.8333, 0.3333, 0.4852], ["Si", 0.0, 0.6667, 0.4852], ["Si", 0.0, 0.1667, 0.4852], ["C", 0.1667, 0.6667, 0.4715], ["C", 0.3333, 0.0, 0.4715], ["C", 0.1667, 0.1667, 0.4715], ["C", 0.3333, 0.5, 0.4715], ["C", 0.5, 0.8333, 0.4715], ["C", 0.5, 0.3333, 0.4715], ["C", 0.6667, 0.6667, 0.4715], ["C", 0.8333, 0.0, 0.4715], ["C", 0.6667, 0.1667, 0.4715], ["C", 0.8333, 0.5, 0.4715], ["C", 0.0, 0.8333, 0.4715], ["C", 0.0, 0.3333, 0.4715], ["Si", 0.1667, 0.6667, 0.4306], ["Si", 0.3333, 0.0, 0.4306], ["Si", 0.1667, 0.1667, 0.4306], ["Si", 0.3333, 0.5, 0.4306], ["Si", 0.5, 0.8333, 0.4306], ["Si", 0.5, 0.3333, 0.4306], ["Si", 0.6667, 0.6667, 0.4306], ["Si", 0.8333, 0.0, 0.4306], ["Si", 0.6667, 0.1667, 0.4306], ["Si", 0.8333, 0.5, 0.4306], ["Si", 0.0, 0.8333, 0.4306], ["Si", 0.0, 0.3333, 0.4306], ["C", 1.0, 0.5, 0.4171], ["C", 0.1667, 0.8333, 0.4171], ["C", 0.0, 0.0, 0.4171], ["C", 0.1667, 0.3333, 0.4171], ["C", 0.3333, 0.6667, 0.4171], ["C", 0.3333, 0.1667, 0.4171], ["C", 0.5, 0.5, 0.4171], ["C", 0.6667, 0.8333, 0.4171], ["C", 0.5, 1.0, 0.4171], ["C", 0.6667, 0.3333, 0.4171], ["C", 0.8333, 0.6667, 0.4171], ["C", 0.8333, 0.1667, 0.4171], ["Si", 1.0, 0.5, 0.376], ["Si", 0.1667, 0.8333, 0.376], ["Si", 0.0, 0.0, 0.376], ["Si", 0.1667, 0.3333, 0.376], ["Si", 0.3333, 0.6667, 0.376], ["Si", 0.3333, 0.1667, 0.376], ["Si", 0.5, 0.5, 0.376], ["Si", 0.6667, 0.8333, 0.376], ["Si", 0.5, 1.0, 0.376], ["Si", 0.6667, 0.3333, 0.376], ["Si", 0.8333, 0.6667, 0.376], ["Si", 0.8333, 0.1667, 0.376], ["C", 0.1667, 0.6667, 0.3623], ["C", 0.3333, 0.0, 0.3623], ["C", 0.1667, 0.1667, 0.3623], ["C", 0.3333, 0.5, 0.3623], ["C", 0.5, 0.8333, 0.3623], ["C", 0.5, 0.3333, 0.3623], ["C", 0.6667, 0.6667, 0.3623], ["C", 0.8333, 0.0, 0.3623], ["C", 0.6667, 0.1667, 0.3623], ["C", 0.8333, 0.5, 0.3623], ["C", 0.0, 0.8333, 0.3623], ["C", 0.0, 0.3333, 0.3623], ["H", 0.1667, 0.6667, 0.3391], ["H", 0.3333, 0.0, 0.3391], ["H", 0.1667, 0.1667, 0.3391], ["H", 0.3333, 0.5, 0.3391], ["H", 0.5, 0.8333, 0.3391], ["H", 0.5, 0.3333, 0.3391], ["H", 0.6667, 0.6667, 0.3391], ["H", 0.8333, 0.0, 0.3391], ["H", 0.6667, 0.1667, 0.3391], ["H", 0.8333, 0.5, 0.3391], ["H", 0.0, 0.8333, 0.3391], ["H", 0.0, 0.3333, 0.3391], ["Si", 0.9997, 0.4994, 0.0007], ["Si", 0.1645, 0.8313, 0.0003], ["Si", 0.9989, 0.0006, 0.0006], ["Si", 0.1662, 0.3375, 0.999], ["Si", 0.3322, 0.6644, 0.9986], ["Si", 0.3302, 0.1669, 0.0004], ["Si", 0.5032, 0.5071, 0.0004], ["Si", 0.671, 0.838, 0.0006], ["Si", 0.4974, 0.0049, 0.9995], ["Si", 0.6631, 0.3327, 0.0004], ["Si", 0.8371, 0.6701, 0.9999], ["Si", 0.8303, 0.1712, 0.0008], ["C", 0.1673, 0.6657, 0.0136], ["C", 0.33, 0.9998, 0.0139], ["C", 0.1651, 0.1697, 0.0129], ["C", 0.3333, 0.501, 0.0137], ["C", 0.4994, 0.8348, 0.0119], ["C", 0.4984, 0.3358, 0.0133], ["C", 0.6712, 0.6714, 0.0142], ["C", 0.8337, 0.0047, 0.0138], ["C", 0.6635, 0.1679, 0.0146], ["C", 0.8322, 0.5001, 0.0133], ["C", 0.0009, 0.8351, 0.0145], ["C", 0.0001, 0.3345, 0.014], ["Si", 0.1671, 0.6664, 0.0545], ["Si", 0.3326, 0.9998, 0.0546], ["Si", 0.1664, 0.1675, 0.0543], ["Si", 0.333, 0.5001, 0.0544], ["Si", 0.4996, 0.8334, 0.0538], ["Si", 0.4998, 0.3338, 0.0544], ["Si", 0.6678, 0.6676, 0.0547], ["Si", 0.8332, 0.0007, 0.0547], ["Si", 0.6659, 0.1668, 0.0549], ["Si", 0.8331, 0.5, 0.0545], ["Si", 0.0002, 0.8336, 0.0548], ["Si", 0.0003, 0.3336, 0.0547], ["C", 0.1667, 0.5, 0.0682], ["C", 0.3333, 0.8333, 0.0682], ["C", 0.1667, 1.0, 0.0682], ["C", 0.3333, 0.3333, 0.0682], ["C", 0.5, 0.6667, 0.0682], ["C", 0.5, 0.1667, 0.0682], ["C", 0.6667, 0.5, 0.0682], ["C", 0.8333, 0.8333, 0.0682], ["C", 0.6667, 1.0, 0.0682], ["C", 0.8333, 0.3333, 0.0682], ["C", 0.0, 0.6667, 0.0682], ["C", 0.0, 0.1667, 0.0682], ["Si", 0.1667, 0.5, 0.1092], ["Si", 0.3333, 0.8333, 0.1092], ["Si", 0.1667, 1.0, 0.1092], ["Si", 0.3333, 0.3333, 0.1092], ["Si", 0.5, 0.6667, 0.1092], ["Si", 0.5, 0.1667, 0.1092], ["Si", 0.6667, 0.5, 0.1092], ["Si", 0.8333, 0.8333, 0.1092], ["Si", 0.6667, 1.0, 0.1092], ["Si", 0.8333, 0.3333, 0.1092], ["Si", 0.0, 0.6667, 0.1092], ["Si", 0.0, 0.1667, 0.1092], ["C", 0.1667, 0.6667, 0.1229], ["C", 0.3333, 0.0, 0.1229], ["C", 0.1667, 0.1667, 0.1229], ["C", 0.3333, 0.5, 0.1229], ["C", 0.5, 0.8333, 0.1229], ["C", 0.5, 0.3333, 0.1229], ["C", 0.6667, 0.6667, 0.1229], ["C", 0.8333, 0.0, 0.1229], ["C", 0.6667, 0.1667, 0.1229], ["C", 0.8333, 0.5, 0.1229], ["C", 0.0, 0.8333, 0.1229], ["C", 0.0, 0.3333, 0.1229], ["Si", 0.1667, 0.6667, 0.1639], ["Si", 0.3333, 0.0, 0.1639], ["Si", 0.1667, 0.1667, 0.1639], ["Si", 0.3333, 0.5, 0.1639], ["Si", 0.5, 0.8333, 0.1639], ["Si", 0.5, 0.3333, 0.1639], ["Si", 0.6667, 0.6667, 0.1639], ["Si", 0.8333, 0.0, 0.1639], ["Si", 0.6667, 0.1667, 0.1639], ["Si", 0.8333, 0.5, 0.1639], ["Si", 0.0, 0.8333, 0.1639], ["Si", 0.0, 0.3333, 0.1639], ["C", 1.0, 0.5, 0.1774], ["C", 0.1667, 0.8333, 0.1774], ["C", 0.0, 0.0, 0.1774], ["C", 0.1667, 0.3333, 0.1774], ["C", 0.3333, 0.6667, 0.1774], ["C", 0.3333, 0.1667, 0.1774], ["C", 0.5, 0.5, 0.1774], ["C", 0.6667, 0.8333, 0.1774], ["C", 0.5, 1.0, 0.1774], ["C", 0.6667, 0.3333, 0.1774], ["C", 0.8333, 0.6667, 0.1774], ["C", 0.8333, 0.1667, 0.1774], ["Si", 1.0, 0.5, 0.2185], ["Si", 0.1667, 0.8333, 0.2185], ["Si", 0.0, 0.0, 0.2185], ["Si", 0.1667, 0.3333, 0.2185], ["Si", 0.3333, 0.6667, 0.2185], ["Si", 0.3333, 0.1667, 0.2185], ["Si", 0.5, 0.5, 0.2185], ["Si", 0.6667, 0.8333, 0.2185], ["Si", 0.5, 1.0, 0.2185], ["Si", 0.6667, 0.3333, 0.2185], ["Si", 0.8333, 0.6667, 0.2185], ["Si", 0.8333, 0.1667, 0.2185], ["C", 0.1667, 0.6667, 0.2321], ["C", 0.3333, 0.0, 0.2321], ["C", 0.1667, 0.1667, 0.2321], ["C", 0.3333, 0.5, 0.2321], ["C", 0.5, 0.8333, 0.2321], ["C", 0.5, 0.3333, 0.2321], ["C", 0.6667, 0.6667, 0.2321], ["C", 0.8333, 0.0, 0.2321], ["C", 0.6667, 0.1667, 0.2321], ["C", 0.8333, 0.5, 0.2321], ["C", 0.0, 0.8333, 0.2321], ["C", 0.0, 0.3333, 0.2321], ["H", 0.1667, 0.6667, 0.2554], ["H", 0.3333, 0.0, 0.2554], ["H", 0.1667, 0.1667, 0.2554], ["H", 0.3333, 0.5, 0.2554], ["H", 0.5, 0.8333, 0.2554], ["H", 0.5, 0.3333, 0.2554], ["H", 0.6667, 0.6667, 0.2554], ["H", 0.8333, 0.0, 0.2554], ["H", 0.6667, 0.1667, 0.2554], ["H", 0.8333, 0.5, 0.2554], ["H", 0.0, 0.8333, 0.2554], ["H", 0.0, 0.3333, 0.2554], ["O", 0.5082, 0.8441, 0.6731], ["Ta", 0.811, 0.4058, 0.7624], ["O", 0.679, 0.0064, 0.8717], ["O", 0.6563, 0.3226, 0.9645], ["O", 0.6186, 0.9298, 0.7633], ["O", 0.3404, 0.6557, 0.6278], ["Ta", 0.4458, 0.7395, 0.7779], ["O", 0.4268, 0.5135, 0.6899], ["O", 0.1769, 0.3986, 0.8903], ["O", 0.5098, 0.1138, 0.8557], ["Ta", 0.7587, 0.9609, 0.7905], ["O", 0.2003, 0.8223, 0.6313], ["O", 0.4646, 0.4957, 0.631], ["Ta", 0.1449, 0.1294, 0.8285], ["O", 0.7707, 0.1153, 0.8145], ["O", 0.1636, 0.3538, 0.9635], ["O", 0.1233, 0.3133, 0.8256], ["O", 0.6944, 0.401, 0.6923], ["O", 0.789, 0.71, 0.6905], ["Ta", 0.4007, 0.4638, 0.7288], ["O", 0.7953, 0.139, 0.6274], ["O", 0.9532, 0.013, 0.827], ["O", 0.2072, 0.187, 0.8677], ["Ta", 0.87, 0.6049, 0.712], ["Ta", 0.2435, 0.8665, 0.734], ["O", 0.6856, 0.7134, 0.9177], ["O", 0.3711, 0.8408, 0.8621], ["Ta", 0.4561, 0.1499, 0.9369], ["O", 0.955, 0.5842, 0.677], ["O", 0.1486, 0.8072, 0.9653], ["O", 0.7308, 0.3689, 0.8018], ["O", 0.6744, 0.2437, 0.7428], ["O", 0.0059, 0.0142, 0.6305], ["Ta", 0.0095, 0.6747, 0.937], ["O", 0.9913, 0.4179, 0.7819], ["O", 0.4982, 0.8249, 0.9165], ["O", 0.7676, 0.547, 0.7504], ["O", 0.0348, 0.7651, 0.7255], ["Sr", 0.3019, 0.5909, 0.8454], ["O", 0.1476, 0.6305, 0.9186], ["O", 0.895, 0.0188, 0.9109], ["O", 0.9369, 0.4684, 0.7289], ["O", 0.331, 0.1633, 0.965], ["Ta", 0.5251, 0.6846, 0.9384], ["Ta", 0.803, 0.3137, 0.937], ["O", 0.3025, 0.5399, 0.792], ["Ta", 0.5155, 0.9681, 0.8895], ["O", 0.8447, 0.2561, 0.6746], ["Ta", 0.167, 0.4701, 0.9304], ["Ta", 0.1221, 0.3536, 0.7847], ["O", 0.5858, 0.108, 0.6853], ["O", 0.6828, 0.839, 0.9646], ["O", 0.1683, 0.3561, 0.6269], ["O", 0.1714, 0.9333, 0.7662], ["Ta", 0.6872, 0.2228, 0.8296], ["O", 0.8572, 0.6803, 0.9646], ["Ta", 0.3066, 0.4812, 0.655], ["Sr", 0.9326, 0.1863, 0.8723], ["O", 0.6026, 0.7909, 0.8075], ["Ta", 0.0617, 0.0279, 0.7613], ["O", 0.0478, 0.9345, 0.676], ["Ta", 0.5353, 0.2143, 0.7104], ["Ta", 0.6749, 0.0288, 0.6597], ["O", 0.9963, 0.4957, 0.9648], ["Ta", 0.8664, 0.8758, 0.9337], ["O", 0.2098, 0.3831, 0.7436], ["O", 0.6758, 0.3421, 0.6305], ["O", 0.847, 0.4978, 0.9221], ["O", 0.3134, 0.7526, 0.7496], ["O", 0.8153, 0.3205, 0.8576], ["O", 0.49, 0.0274, 0.9649], ["O", 0.8074, 0.9841, 0.6789], ["O", 0.5025, 0.0853, 0.8021], ["O", 0.3063, 0.1559, 0.6297], ["O", 0.986, 0.9892, 0.9657], ["Ta", 0.8547, 0.8454, 0.6597], ["O", 0.4461, 0.4793, 0.8607], ["O", 0.5008, 0.6312, 0.7506], ["O", 0.3614, 0.0036, 0.9114], ["O", 0.9706, 0.3271, 0.9203], ["O", 0.1995, 0.1905, 0.7879], ["O", 0.8199, 0.1891, 0.9661], ["O", 0.9736, 0.475, 0.6287], ["O", 0.3716, 0.5139, 0.9198], ["Ta", 0.8294, 0.4056, 0.659], ["O", 0.0853, 0.082, 0.7244], ["O", 0.2631, 0.8509, 0.6923], ["O", 0.2133, 0.9927, 0.8282], ["O", 0.4067, 0.0496, 0.7338], ["O", 0.1848, 0.2813, 0.6757], ["O", 0.4719, 0.3414, 0.7333], ["O", 0.4474, 0.2973, 0.9127], ["O", 0.6409, 0.1731, 0.9155], ["O", 0.4984, 0.9796, 0.631], ["O", 0.96, 0.1562, 0.77], ["Sr", 0.981, 0.2385, 0.7133], ["O", 0.84, 0.7001, 0.6313], ["O", 0.6952, 0.8522, 0.632], ["Ta", 0.3428, 0.3599, 0.8889], ["Ta", 0.3208, 0.7882, 0.6598], ["O", 0.9911, 0.8147, 0.916], ["O", 0.3594, 0.1628, 0.6865], ["O", 0.8683, 0.8848, 0.7714], ["O", 0.3336, 0.65, 0.9629], ["Ta", 0.3715, 0.9609, 0.8278], ["Ta", 0.1989, 0.1186, 0.6643], ["O", 0.5192, 0.5397, 0.966], ["O", 0.2327, 0.5904, 0.6744], ["O", 0.3434, 0.7919, 0.8069]]}, "structure_after_r2scan": {"lattice_angstrom": [[9.228, 5.328, 0.0], [-9.228, 5.328, 0.0], [0.0, 0.0, 46.101]], "sites_fractional": [["Si", 0.9972, 0.4962, 0.5934], ["Si", 0.1726, 0.8298, 0.5959], ["Si", 0.0022, 0.0027, 0.5946], ["Si", 0.1647, 0.335, 0.5922], ["Si", 0.3358, 0.6635, 0.592], ["Si", 0.3298, 0.1641, 0.5943], ["Si", 0.4952, 0.4986, 0.5952], ["Si", 0.6718, 0.8346, 0.5956], ["Si", 0.4999, 0.997, 0.595], ["Si", 0.668, 0.3345, 0.5951], ["Si", 0.8354, 0.671, 0.5956], ["Si", 0.8277, 0.1609, 0.5929], ["C", 0.1667, 0.6632, 0.5807], ["C", 0.3342, 0.999, 0.5816], ["C", 0.1666, 0.1677, 0.5805], ["C", 0.3334, 0.4983, 0.579], ["C", 0.5036, 0.8333, 0.581], ["C", 0.499, 0.3325, 0.5825], ["C", 0.6655, 0.6651, 0.5822], ["C", 0.8347, 0.9981, 0.5802], ["C", 0.6632, 0.1662, 0.5807], ["C", 0.8327, 0.5027, 0.5812], ["C", 0.0051, 0.8346, 0.5822], ["C", 0.9954, 0.3293, 0.5801], ["Si", 0.1662, 0.6661, 0.5398], ["Si", 0.3335, 0.9997, 0.5402], ["Si", 0.1663, 0.1665, 0.5397], ["Si", 0.3337, 0.4997, 0.539], ["Si", 0.5015, 0.8337, 0.5399], ["Si", 0.4999, 0.3333, 0.5405], ["Si", 0.6662, 0.6663, 0.5405], ["Si", 0.8335, 0.9993, 0.5397], ["Si", 0.6654, 0.1665, 0.5399], ["Si", 0.8329, 0.5008, 0.5401], ["Si", 0.0013, 0.8334, 0.5406], ["Si", 0.9988, 0.3323, 0.5394], ["C", 0.1667, 0.5, 0.5263], ["C", 0.3333, 0.8333, 0.5263], ["C", 0.1667, 1.0, 0.5263], ["C", 0.3333, 0.3333, 0.5263], ["C", 0.5, 0.6667, 0.5263], ["C", 0.5, 0.1667, 0.5263], ["C", 0.6667, 0.5, 0.5263], ["C", 0.8333, 0.8333, 0.5263], ["C", 0.6667, 1.0, 0.5263], ["C", 0.8333, 0.3333, 0.5263], ["C", 0.0, 0.6667, 0.5263], ["C", 0.0, 0.1667, 0.5263], ["Si", 0.1667, 0.5, 0.4852], ["Si", 0.3333, 0.8333, 0.4852], ["Si", 0.1667, 1.0, 0.4852], ["Si", 0.3333, 0.3333, 0.4852], ["Si", 0.5, 0.6667, 0.4852], ["Si", 0.5, 0.1667, 0.4852], ["Si", 0.6667, 0.5, 0.4852], ["Si", 0.8333, 0.8333, 0.4852], ["Si", 0.6667, 1.0, 0.4852], ["Si", 0.8333, 0.3333, 0.4852], ["Si", 0.0, 0.6667, 0.4852], ["Si", 0.0, 0.1667, 0.4852], ["C", 0.1667, 0.6667, 0.4715], ["C", 0.3333, 0.0, 0.4715], ["C", 0.1667, 0.1667, 0.4715], ["C", 0.3333, 0.5, 0.4715], ["C", 0.5, 0.8333, 0.4715], ["C", 0.5, 0.3333, 0.4715], ["C", 0.6667, 0.6667, 0.4715], ["C", 0.8333, 0.0, 0.4715], ["C", 0.6667, 0.1667, 0.4715], ["C", 0.8333, 0.5, 0.4715], ["C", 0.0, 0.8333, 0.4715], ["C", 0.0, 0.3333, 0.4715], ["Si", 0.1667, 0.6667, 0.4306], ["Si", 0.3333, 0.0, 0.4306], ["Si", 0.1667, 0.1667, 0.4306], ["Si", 0.3333, 0.5, 0.4306], ["Si", 0.5, 0.8333, 0.4306], ["Si", 0.5, 0.3333, 0.4306], ["Si", 0.6667, 0.6667, 0.4306], ["Si", 0.8333, 0.0, 0.4306], ["Si", 0.6667, 0.1667, 0.4306], ["Si", 0.8333, 0.5, 0.4306], ["Si", 0.0, 0.8333, 0.4306], ["Si", 0.0, 0.3333, 0.4306], ["C", 1.0, 0.5, 0.4171], ["C", 0.1667, 0.8333, 0.4171], ["C", 0.0, 0.0, 0.4171], ["C", 0.1667, 0.3333, 0.4171], ["C", 0.3333, 0.6667, 0.4171], ["C", 0.3333, 0.1667, 0.4171], ["C", 0.5, 0.5, 0.4171], ["C", 0.6667, 0.8333, 0.4171], ["C", 0.5, 1.0, 0.4171], ["C", 0.6667, 0.3333, 0.4171], ["C", 0.8333, 0.6667, 0.4171], ["C", 0.8333, 0.1667, 0.4171], ["Si", 1.0, 0.5, 0.376], ["Si", 0.1667, 0.8333, 0.376], ["Si", 0.0, 0.0, 0.376], ["Si", 0.1667, 0.3333, 0.376], ["Si", 0.3333, 0.6667, 0.376], ["Si", 0.3333, 0.1667, 0.376], ["Si", 0.5, 0.5, 0.376], ["Si", 0.6667, 0.8333, 0.376], ["Si", 0.5, 1.0, 0.376], ["Si", 0.6667, 0.3333, 0.376], ["Si", 0.8333, 0.6667, 0.376], ["Si", 0.8333, 0.1667, 0.376], ["C", 0.1667, 0.6667, 0.3623], ["C", 0.3333, 0.0, 0.3623], ["C", 0.1667, 0.1667, 0.3623], ["C", 0.3333, 0.5, 0.3623], ["C", 0.5, 0.8333, 0.3623], ["C", 0.5, 0.3333, 0.3623], ["C", 0.6667, 0.6667, 0.3623], ["C", 0.8333, 0.0, 0.3623], ["C", 0.6667, 0.1667, 0.3623], ["C", 0.8333, 0.5, 0.3623], ["C", 0.0, 0.8333, 0.3623], ["C", 0.0, 0.3333, 0.3623], ["H", 0.1667, 0.6667, 0.3391], ["H", 0.3333, 0.0, 0.3391], ["H", 0.1667, 0.1667, 0.3391], ["H", 0.3333, 0.5, 0.3391], ["H", 0.5, 0.8333, 0.3391], ["H", 0.5, 0.3333, 0.3391], ["H", 0.6667, 0.6667, 0.3391], ["H", 0.8333, 0.0, 0.3391], ["H", 0.6667, 0.1667, 0.3391], ["H", 0.8333, 0.5, 0.3391], ["H", 0.0, 0.8333, 0.3391], ["H", 0.0, 0.3333, 0.3391], ["Si", 0.9999, 0.4982, 0.0009], ["Si", 0.1648, 0.8303, 0.0004], ["Si", 0.999, 0.9992, 0.0005], ["Si", 0.1665, 0.3361, 0.9992], ["Si", 0.3329, 0.6638, 0.9987], ["Si", 0.3302, 0.1652, 0.0004], ["Si", 0.5028, 0.5053, 0.0005], ["Si", 0.6711, 0.8368, 0.0008], ["Si", 0.498, 0.0033, 0.9997], ["Si", 0.663, 0.3313, 0.0003], ["Si", 0.8372, 0.6689, 1.0], ["Si", 0.831, 0.1699, 0.0008], ["C", 0.1677, 0.6649, 0.0134], ["C", 0.3303, 0.9986, 0.0138], ["C", 0.1653, 0.1683, 0.0127], ["C", 0.3335, 0.5, 0.0136], ["C", 0.4999, 0.8341, 0.0118], ["C", 0.4985, 0.3345, 0.013], ["C", 0.671, 0.6699, 0.014], ["C", 0.834, 0.0036, 0.0136], ["C", 0.6641, 0.1669, 0.0145], ["C", 0.8321, 0.499, 0.013], ["C", 0.0011, 0.8343, 0.0143], ["C", 0.0004, 0.3335, 0.0139], ["Si", 0.1672, 0.6661, 0.0545], ["Si", 0.3325, 0.9995, 0.0545], ["Si", 0.1664, 0.1671, 0.0543], ["Si", 0.333, 0.4998, 0.0544], ["Si", 0.4996, 0.8333, 0.0539], ["Si", 0.4997, 0.3335, 0.0544], ["Si", 0.6679, 0.6674, 0.0547], ["Si", 0.8333, 0.0006, 0.0546], ["Si", 0.666, 0.1666, 0.0548], ["Si", 0.8329, 0.4996, 0.0544], ["Si", 0.0002, 0.8334, 0.0547], ["Si", 0.0003, 0.3334, 0.0547], ["C", 0.1667, 0.5, 0.0682], ["C", 0.3333, 0.8333, 0.0682], ["C", 0.1667, 1.0, 0.0682], ["C", 0.3333, 0.3333, 0.0682], ["C", 0.5, 0.6667, 0.0682], ["C", 0.5, 0.1667, 0.0682], ["C", 0.6667, 0.5, 0.0682], ["C", 0.8333, 0.8333, 0.0682], ["C", 0.6667, 1.0, 0.0682], ["C", 0.8333, 0.3333, 0.0682], ["C", 0.0, 0.6667, 0.0682], ["C", 0.0, 0.1667, 0.0682], ["Si", 0.1667, 0.5, 0.1092], ["Si", 0.3333, 0.8333, 0.1092], ["Si", 0.1667, 1.0, 0.1092], ["Si", 0.3333, 0.3333, 0.1092], ["Si", 0.5, 0.6667, 0.1092], ["Si", 0.5, 0.1667, 0.1092], ["Si", 0.6667, 0.5, 0.1092], ["Si", 0.8333, 0.8333, 0.1092], ["Si", 0.6667, 1.0, 0.1092], ["Si", 0.8333, 0.3333, 0.1092], ["Si", 0.0, 0.6667, 0.1092], ["Si", 0.0, 0.1667, 0.1092], ["C", 0.1667, 0.6667, 0.1229], ["C", 0.3333, 0.0, 0.1229], ["C", 0.1667, 0.1667, 0.1229], ["C", 0.3333, 0.5, 0.1229], ["C", 0.5, 0.8333, 0.1229], ["C", 0.5, 0.3333, 0.1229], ["C", 0.6667, 0.6667, 0.1229], ["C", 0.8333, 0.0, 0.1229], ["C", 0.6667, 0.1667, 0.1229], ["C", 0.8333, 0.5, 0.1229], ["C", 0.0, 0.8333, 0.1229], ["C", 0.0, 0.3333, 0.1229], ["Si", 0.1667, 0.6667, 0.1639], ["Si", 0.3333, 0.0, 0.1639], ["Si", 0.1667, 0.1667, 0.1639], ["Si", 0.3333, 0.5, 0.1639], ["Si", 0.5, 0.8333, 0.1639], ["Si", 0.5, 0.3333, 0.1639], ["Si", 0.6667, 0.6667, 0.1639], ["Si", 0.8333, 0.0, 0.1639], ["Si", 0.6667, 0.1667, 0.1639], ["Si", 0.8333, 0.5, 0.1639], ["Si", 0.0, 0.8333, 0.1639], ["Si", 0.0, 0.3333, 0.1639], ["C", 1.0, 0.5, 0.1774], ["C", 0.1667, 0.8333, 0.1774], ["C", 0.0, 0.0, 0.1774], ["C", 0.1667, 0.3333, 0.1774], ["C", 0.3333, 0.6667, 0.1774], ["C", 0.3333, 0.1667, 0.1774], ["C", 0.5, 0.5, 0.1774], ["C", 0.6667, 0.8333, 0.1774], ["C", 0.5, 1.0, 0.1774], ["C", 0.6667, 0.3333, 0.1774], ["C", 0.8333, 0.6667, 0.1774], ["C", 0.8333, 0.1667, 0.1774], ["Si", 1.0, 0.5, 0.2185], ["Si", 0.1667, 0.8333, 0.2185], ["Si", 0.0, 0.0, 0.2185], ["Si", 0.1667, 0.3333, 0.2185], ["Si", 0.3333, 0.6667, 0.2185], ["Si", 0.3333, 0.1667, 0.2185], ["Si", 0.5, 0.5, 0.2185], ["Si", 0.6667, 0.8333, 0.2185], ["Si", 0.5, 1.0, 0.2185], ["Si", 0.6667, 0.3333, 0.2185], ["Si", 0.8333, 0.6667, 0.2185], ["Si", 0.8333, 0.1667, 0.2185], ["C", 0.1667, 0.6667, 0.2321], ["C", 0.3333, 0.0, 0.2321], ["C", 0.1667, 0.1667, 0.2321], ["C", 0.3333, 0.5, 0.2321], ["C", 0.5, 0.8333, 0.2321], ["C", 0.5, 0.3333, 0.2321], ["C", 0.6667, 0.6667, 0.2321], ["C", 0.8333, 0.0, 0.2321], ["C", 0.6667, 0.1667, 0.2321], ["C", 0.8333, 0.5, 0.2321], ["C", 0.0, 0.8333, 0.2321], ["C", 0.0, 0.3333, 0.2321], ["H", 0.1667, 0.6667, 0.2554], ["H", 0.3333, 0.0, 0.2554], ["H", 0.1667, 0.1667, 0.2554], ["H", 0.3333, 0.5, 0.2554], ["H", 0.5, 0.8333, 0.2554], ["H", 0.5, 0.3333, 0.2554], ["H", 0.6667, 0.6667, 0.2554], ["H", 0.8333, 0.0, 0.2554], ["H", 0.6667, 0.1667, 0.2554], ["H", 0.8333, 0.5, 0.2554], ["H", 0.0, 0.8333, 0.2554], ["H", 0.0, 0.3333, 0.2554], ["O", 0.5114, 0.8392, 0.6724], ["Ta", 0.8237, 0.4041, 0.7622], ["O", 0.6816, 0.019, 0.8687], ["O", 0.6552, 0.3192, 0.964], ["O", 0.6344, 0.9268, 0.7635], ["O", 0.3444, 0.6548, 0.6275], ["Ta", 0.4658, 0.742, 0.7784], ["O", 0.4308, 0.5128, 0.6901], ["O", 0.178, 0.3926, 0.8903], ["O", 0.5139, 0.1174, 0.8547], ["Ta", 0.78, 0.9596, 0.7905], ["O", 0.2017, 0.8212, 0.631], ["O", 0.4671, 0.4947, 0.6307], ["Ta", 0.1521, 0.1255, 0.8284], ["O", 0.7873, 0.1138, 0.8134], ["O", 0.1655, 0.3518, 0.9634], ["O", 0.1309, 0.3079, 0.8255], ["O", 0.7062, 0.4019, 0.6928], ["O", 0.7995, 0.711, 0.6908], ["Ta", 0.4135, 0.4637, 0.7287], ["O", 0.7959, 0.1375, 0.6275], ["O", 0.9603, 0.0051, 0.8251], ["O", 0.207, 0.1793, 0.8681], ["Ta", 0.8816, 0.6077, 0.7119], ["Ta", 0.2598, 0.8656, 0.7341], ["O", 0.6849, 0.7052, 0.9181], ["O", 0.3763, 0.842, 0.8623], ["Ta", 0.4595, 0.1488, 0.9377], ["O", 0.9639, 0.5876, 0.6768], ["O", 0.15, 0.806, 0.9652], ["O", 0.7407, 0.3586, 0.8017], ["O", 0.6891, 0.2421, 0.7421], ["O", 0.0042, 0.0087, 0.6303], ["Ta", 0.0115, 0.6723, 0.9372], ["O", 0.0061, 0.4154, 0.781], ["O", 0.5086, 0.8267, 0.9152], ["O", 0.7798, 0.5451, 0.7505], ["O", 0.0491, 0.7632, 0.726], ["Sr", 0.3023, 0.5878, 0.8461], ["O", 0.1484, 0.627, 0.9183], ["O", 0.8867, 0.0083, 0.9108], ["O", 0.9482, 0.4671, 0.7287], ["O", 0.3307, 0.1595, 0.9648], ["Ta", 0.5266, 0.6816, 0.9389], ["Ta", 0.8063, 0.3126, 0.9373], ["O", 0.3149, 0.5369, 0.7925], ["Ta", 0.5205, 0.9699, 0.8896], ["O", 0.8667, 0.267, 0.6741], ["Ta", 0.1693, 0.4678, 0.9307], ["Ta", 0.1389, 0.3544, 0.7847], ["O", 0.602, 0.1125, 0.6842], ["O", 0.6827, 0.8367, 0.9645], ["O", 0.1688, 0.3552, 0.6272], ["O", 0.1911, 0.9381, 0.7657], ["Ta", 0.699, 0.2149, 0.83], ["O", 0.8574, 0.6785, 0.9644], ["Ta", 0.3104, 0.4792, 0.6547], ["Sr", 0.9397, 0.1809, 0.8728], ["O", 0.6233, 0.7882, 0.8071], ["Ta", 0.0783, 0.0296, 0.7601], ["O", 0.0544, 0.9296, 0.6753], ["Ta", 0.5491, 0.2163, 0.7105], ["Ta", 0.677, 0.0214, 0.6592], ["O", 0.9967, 0.4938, 0.9647], ["Ta", 0.8656, 0.8693, 0.9342], ["O", 0.223, 0.3806, 0.7434], ["O", 0.6819, 0.3425, 0.6307], ["O", 0.8493, 0.4958, 0.9219], ["O", 0.3322, 0.7545, 0.7499], ["O", 0.8319, 0.3219, 0.8565], ["O", 0.491, 0.0234, 0.9648], ["O", 0.8126, 0.9818, 0.6786], ["O", 0.5171, 0.0757, 0.8016], ["O", 0.3086, 0.154, 0.6298], ["O", 0.987, 0.9877, 0.9653], ["Ta", 0.861, 0.8444, 0.659], ["O", 0.4438, 0.4708, 0.8603], ["O", 0.5135, 0.6287, 0.7513], ["O", 0.369, 0.0053, 0.9109], ["O", 0.9729, 0.3263, 0.9199], ["O", 0.2116, 0.1906, 0.7879], ["O", 0.8223, 0.1873, 0.9659], ["O", 0.9816, 0.48, 0.6283], ["O", 0.3737, 0.5148, 0.9191], ["Ta", 0.839, 0.4075, 0.6587], ["O", 0.1052, 0.0835, 0.7231], ["O", 0.2736, 0.8526, 0.6921], ["O", 0.2228, 0.9918, 0.8263], ["O", 0.4245, 0.0466, 0.7331], ["O", 0.1939, 0.278, 0.6755], ["O", 0.4842, 0.3398, 0.7328], ["O", 0.4495, 0.2948, 0.9129], ["O", 0.6455, 0.1708, 0.9155], ["O", 0.498, 0.976, 0.6309], ["O", 0.974, 0.1524, 0.7689], ["Sr", 0.9883, 0.2365, 0.7134], ["O", 0.8409, 0.6964, 0.6312], ["O", 0.697, 0.8498, 0.6316], ["Ta", 0.3438, 0.355, 0.8891], ["Ta", 0.3236, 0.787, 0.6589], ["O", 0.9921, 0.8111, 0.9159], ["O", 0.3733, 0.162, 0.6865], ["O", 0.8851, 0.8829, 0.7693], ["O", 0.3369, 0.651, 0.9626], ["Ta", 0.3815, 0.9601, 0.8274], ["Ta", 0.2088, 0.1151, 0.6653], ["O", 0.5179, 0.5357, 0.9658], ["O", 0.2366, 0.5894, 0.6738], ["O", 0.3596, 0.7876, 0.8077]]}, "definitions": "The barrier for holes is the channel's valence edge less the insulator's, and that for electrons is the insulator's conduction edge less the channel's. By our own rule, the glass's valence edge passes over one filled level for every 20 anions, which in oxides usually puts it 0.2 to 0.7 eV under the highest, and with nitrogen can put it further. Its conduction edge passes over up to as many empty levels that are spread over fewer than ten atoms.", "run_times": ["r²SCAN and HSE06 on the channel's crystal (8 atoms): 8 s on 16 vCPUs (Intel Xeon).", "melt, quench and vibrations of the glass with PET-MAD, 6 runs (97 atoms): 2,061 to 2,220 s each on 4 vCPUs (AMD EPYC).", "r²SCAN relaxation of the glass in the DFT code, 6 runs (97 atoms): 237 to 556 s each on 16 vCPUs (AMD EPYC, Intel Xeon).", "levels of the glass in the DFT code, once with HSE06 and twice with dielectric-dependent PBE0, 6 runs (97 atoms): 220 to 418 s each on 16 vCPUs (AMD EPYC, Intel Xeon).", "melt and quench of the insulator on the channel with PET-MAD, 10 runs (277 atoms): 1,238 to 3,341 s each on 16 vCPUs (AMD EPYC).", "r²SCAN relaxation of the stack in the DFT code, 10 runs (373 atoms): 263 to 533 s each on 16 vCPUs (AMD EPYC, Intel Xeon)."]}